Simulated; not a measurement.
{"formula": "BaCuF6", "space_group": "R-3m", "property": "band gap", "method": {"name": "HSE06, without phonons or spin–orbit coupling", "program": "The DFT code, with its own PAW data", "known_error": "In our tests on 44 magnetic insulators of 3d metals, HSE06 missed the measured gap, mostly an edge of absorption, by 0.7 eV on average, and was usually too wide."}, "notes": ["HSE06 can hold up moments and open a false gap in a compound of more than divalent copper that is really a metal.", "The remaining notes are on the crystal's structure and ground state.", "Without a U, r²SCAN can turn an insulating oxide or halide with moments into a metal.", "r²SCAN can give a metal moments that are too large, or that the real one lacks, and can choose the wrong order."], "caution": "The crystal's structure or ground state is in some doubt; see the notes after the results.", "values": {"band_gap_eV": 1.11, "gap_type": null, "least_direct_gap_eV": null, "sizes_of_the_largest_moments_within_atomic_spheres_μB": {"Cu": 0.64}}, "structure": {"cell": {"a": 5.159, "c": 14.381}, "sites": [["Ba", "3a", 0, 0, 0], ["Cu", "3b", 0, 0, 0.5], ["F", "18h", 0.1642, 0.8358, 0.426]], "relaxed_in": "r²SCAN", "starting_structure": "a calculated one from the Alexandria database"}, "ground_state": {"method": "r²SCAN", "program": "dft", "energy_above_hull_meV_per_atom": 37, "band_gap_eV": 0.0, "magnetic_order": "ferromagnetic", "kind_of_order_is_decided_in_this_method": false}, "notes_on_the_results": {"notes": ["By itself the majority spin has a gap of 1.11 eV, and the minority spin one of 3.25.", "The band edges were sought over the whole zone, but the least direct gap wasn't.", "HSE06's state is the lowest that the DFT code found in a search among other orbitals, spin states and valences, in the ground state's cell and magnetic order.", "It lies 21 meV per atom below the state that HSE06 reaches without a search, which has no gap.", "Its orbitals appear to be complex ones, which carry currents even without spin–orbit coupling, since the DFT code gave up the symmetry between k and −k for them.", "Exact exchange can favour those in a structure that is held symmetric, whereas a distortion might favour real orbitals, with another gap.", "The search can miss a lower state, and doesn't try orders of the charges or orbitals that need a larger cell.", "The gap is from a k-mesh of 196 points, and changes by under 1% on one of 600.", "The structure was relaxed as a metal's, since r²SCAN leaves it no gap.", "The remaining notes are on the crystal's structure and ground state.", "Another structure of this formula, one from Alexandria in space group R-3m too but with its atoms arranged differently, lies 26 meV per atom below the crystal.", "The magnetic order is undecided, since the lowest states are too close to rank with confidence.", "The Cu ions lie on a symmetry axis and, by a rough count from the net moment, may have their d level partly filled. Uniform strains that split it led to no clearly lower state, but no run started from a Jahn–Teller distortion that alternates from ion to ion. So r²SCAN could have missed a gap that needs such a distortion, or an order of the orbitals or charges."]}, "run_times": {"this_property": ["HSE06 single point (8 atoms, 196 k-points, spin-polarised): 90 s on 16 vCPUs (Intel Xeon).", "HSE06 search for a lower state of the electrons (8 atoms, 196 k-points, spin-polarised): 28 min on 16 vCPUs (Intel Xeon).", "HSE06 single point with a search for the band edges (8 atoms, 196 k-points, spin-polarised): 7.3 min on 16 vCPUs (Intel Xeon).", "HSE06 single point with a search for the band edges, on a denser k-mesh (8 atoms, 600 k-points, spin-polarised): 11 min on 16 vCPUs (Intel Xeon).", "Together these used 13 vCPU-hours."]}}